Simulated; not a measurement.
{"formula": "Sc2ZrGa4", "space_group": "Immm", "property": "a calculation that gave no result", "of": {"calculation": "magnetocrystalline anisotropy", "settings": {"functional": "r2SCAN", "self-consistent": false}}, "method": {"name": "magnetocrystalline anisotropy, for the crystal as relaxed in r²SCAN", "program": "dft"}, "caution": "The crystal's structure or ground state is in some doubt; see the notes after the results.", "structure": {"cell": {"a": 3.825, "b": 3.96, "c": 17.481}, "sites": [["Sc", "4i", 0, 0, 0.3122], ["Zr", "2b", 0, 0.5, 0.5], ["Ga", "4i", 0, 0, 0.148], ["Ga", "4j", 0.5, 0, 0.4329]], "relaxed_in": "r²SCAN", "starting_structure": "a calculated one from the Alexandria database"}, "ground_state": {"method": "r²SCAN", "program": "dft", "energy_above_hull_meV_per_atom": 44, "magnetic_order": "antiferromagnetic", "kind_of_order_is_decided_in_this_method": false}, "notes_on_the_results": {"notes": ["The anisotropy is not settled, since the spins' response to spin–orbit coupling could not be solved.", "The remaining notes are on the crystal's structure and ground state.", "The magnetic order is undecided, since the lowest states are too close to rank with confidence. DFT often gives a metal weak moments that the real one lacks, so this one's may not be real."]}, "run_times": {"this_calculation": ["r²SCAN single point with force-theorem magnetic anisotropy, stopped by an error (14 atoms, 200 k-points, spin-polarised): 98 s on 16 vCPUs (Intel Xeon)."]}}